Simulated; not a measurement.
{"formula": "K2Co(CO3)2·4H2O", "space_group": "P2_1/c", "property": "magnetic ordering temperature, exchange couplings and magnons", "method": {"name": "r²SCAN+U+rVV10 (U = 2.3 eV on Co) fit to collinear orders' energies, with a classical Monte Carlo", "program": "The DFT code and UppASD 6.0.2", "known_error": "On oxides and fluorides with a U it was mostly too low, and came within a quarter of the measured ordering temperature for 7 of 9 in our first test but only 1 of 11 in a second, where it gave 0.1 to 2 times the measured one, and it was far too high for a ferromagnetic iodide."}, "notes": ["These values belong to the calculated collinear order, which may well not be the real one, and another order would have others.", "The couplings are from the energies of collinear orders, with the relaxed crystal held. 13 runs were made, in cells of up to 92 atoms. The k-meshes have 12 to 24 points.", "The remaining notes are on the crystal's structure and ground state.", "In our tests on oxides, the gap in r²SCAN with a U missed measured ones by 0.5 eV on average, and was about as often too wide as too narrow.", "r²SCAN+U+rVV10 can choose the wrong magnetic order, or give one to a crystal that really has none."], "caution": "The crystal's structure or ground state is in some doubt; see the notes after the results.", "values": {"curie_temperature_K": null}, "structure": {"cell": {"a": 6.674, "b": 6.151, "c": 12.075, "beta": 112.79}, "sites": [["K", "4e", 0.228, 0.1384, 0.3159], ["Co", "2a", 0, 0, 0], ["H", "4e", 0.1968, 0.6582, 0.3625], ["H", "4e", 0.2104, 0.6956, 0.9773], ["H", "4e", 0.3112, 0.1829, 0.574], ["H", "4e", 0.4315, 0.094, 0.1087], ["C", "4e", 0.2593, 0.6436, 0.1759], ["O", "4e", 0.1084, 0.727, 0.4033], ["O", "4e", 0.1235, 0.6975, 0.6508], ["O", "4e", 0.3009, 0.1619, 0.0487], ["O", "4e", 0.3169, 0.5484, 0.2782], ["O", "4e", 0.337, 0.5781, 0.0988]], "relaxed_in": "r²SCAN+U+rVV10 (U = 2.3 eV on Co)", "starting_structure": "a measured one from the Crystallography Open Database"}, "ground_state": {"method": "r²SCAN+U+rVV10", "program": "dft", "energy_above_hull_meV_per_atom": 0, "magnetic_order": "ferromagnetic", "kind_of_order_is_decided_in_this_method": false}, "notes_on_the_results": {"notes": ["They are fitted to E = −Σ J e·e over pairs of unit vectors, so a positive J favours parallel spins. There are 5 couplings, out to 9.1 Å, which take in those of longer bonds. Of the couplings, 1 is too small to tell from none, and taken as none. The fit misses the energies by 0.00 meV per spin, where those energies span 0.05 meV per spin. The spins are Co 3.0 μB, by the orders' net moments.", "No coupling reaches 0.01 meV, so its spins are as good as free, and there are no values.", "The remaining notes are on the crystal's structure and ground state.", "The magnetic order is undecided, since the lowest states are too close to rank with confidence."]}, "run_times": {"this_property": ["r²SCAN+U+rVV10 single point, 13 runs (spin-polarised): from 12 s (46 atoms, 24 k-points) to 43 s (92 atoms, 12 k-points) on 16 vCPUs (AMD EPYC), summing to 6.0 min."]}}